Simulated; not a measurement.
{"formula": "Y4AgTeSe2", "space_group": "P2/m", "property": "orbital make-up of the electronic states", "method": {"name": "r²SCAN+rVV10, with Löwdin's projections of the states", "program": "our DFT code", "known_error": "In our tests on 61 crystals, our DFT code and VASP agreed within 0.05 eV on a centre and 1 point on a share nine times in ten, but another choice of orbitals often changes a share by 10 to 60% of itself, and typically moves a centre by 0.1 eV, or by 0.3 for an early metal's d and 0.7 for a metal's p."}, "notes": ["Our DFT code projects the states on free atoms' orbitals, made orthogonal by Löwdin's method, and our own script averages over energy, so counts and shares are approximate.", "A shell's centre is the mean energy of the middle 80% of its filled states, over all its element's atoms, and its marks are the means around their 10% and 90% points. Its count includes its share of the bonds, so a formally empty shell has one too.", "Energies are from the Fermi level, and states are counted down to −12 eV, or −17 for Y 4d, Te 5s, Te 5p and Se 4p. A shell may have gaps between its marks, so its centre is a mean and needn't be a level. Weight in a distant band can pull a mark far out, and the centre too.", "Densities of states are of both spins, and are converged to about 5%, except beside narrow peaks and in dips. Those at the Fermi level are averaged over about 0.1 eV, so beside a steep edge they take in its tail.", "The rest of the states lies in shells that aren't named, such as most elements' outer s, or in no orbital, as between the atoms. Most metals' empty p shells aren't projected on, so their neighbours' counts and shares take in part of that weight.", "The d shell of Y is wide enough to take in part of the neighbours' states, so its weight in the filled states and at the Fermi level can be too high.", "These states are calculated without spin–orbit coupling, which would split Se 4p and Te 5p."], "values": {"filled_shells": {"Ag 4d": {"electrons_per_atom": 9.7, "centre_eV": -5.41, "lower_mark_eV": -5.6, "upper_mark_eV": -5.0}, "Y 4d": {"electrons_per_atom": 2.2, "centre_eV": -2.87, "lower_mark_eV": null, "upper_mark_eV": -0.3}, "Te 5s": {"electrons_per_atom": 1.6, "centre_eV": -12.69, "lower_mark_eV": -12.9, "upper_mark_eV": -12.2}, "Te 5p": {"electrons_per_atom": 4.5, "centre_eV": -4.31, "lower_mark_eV": -5.7, "upper_mark_eV": -3.1}, "Se 4p": {"electrons_per_atom": 4.6, "centre_eV": -4.97, "lower_mark_eV": -6.0, "upper_mark_eV": -4.0}}, "states_at_the_fermi_level_per_eV_per_atom": 0.56, "mean_states_per_eV_per_atom_in_ranges_from_the_fermi_level": {"−1.5 to 0 eV": 0.42, "−0.3 to 0 eV": 0.56, "0 to 0.3 eV": 0.48, "0 to 1.5 eV": 0.58}, "shares_at_the_fermi_level_percent": {"Y 4d": 77, "Se 4p": 4, "Te 5p": 2, "Ag 4d": 1, "the rest": 16}, "states_at_the_fermi_level_per_eV_per_atom_of_its_element": {"Ag 4d": 0.04, "Y 4d": 0.87, "Te 5s": 0.006, "Te 5p": 0.097, "Se 4p": 0.092}}, "structure": {"cell": {"a": 7.18, "b": 4.058, "c": 7.38, "beta": 108.03}, "sites": [["Ag", "1a", 0, 0, 0], ["Y", "2m", 0.2341, 0, 0.7328], ["Y", "2n", 0.2436, 0.5, 0.2576], ["Te", "1e", 0.5, 0.5, 0], ["Se", "1f", 0, 0.5, 0.5], ["Se", "1g", 0.5, 0, 0.5]], "relaxed_in": "r²SCAN+rVV10", "starting_structure": "a calculated one from the Alexandria database"}, "ground_state": {"method": "r²SCAN+rVV10", "program": "our DFT code", "energy_above_hull_meV_per_atom": 66, "magnetic_order": "none"}, "notes_on_the_results": {"notes": ["Part of Y 4d lies far down, among the s bands, which pull its lower mark down to −8.4 eV, so that isn't given as a value.", "Within 1.5 eV of the Fermi level the density of states, per eV and atom and averaged over about 0.1 eV, is highest (0.83) at the upper end of that range. Unaveraged, it is under 0.002, as in a gap or a very light band, from about −2.63 to −1.33 eV."]}, "run_times": {"this_property": ["Our DFT code, r²SCAN+rVV10 single point with density of states (8 atoms, 225 k-points, 1,600-point k-mesh for the density of states): 32 s on 16 vCPUs (AMD EPYC)."]}}